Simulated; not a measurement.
{"formula": "MgSe", "space_group": "Fm-3m", "property": "point defect", "of": {"defect": "interstitial Mg"}, "method": {"name": "r²SCAN supercell at one k-point, searched from several starting structures in PBEsol, corrected for its size, and set against HSE06's band edges", "program": "VASP 6.6.1, with our DFT code for the band edges and the permittivity, and pydefect 0.10.1 for the correction", "known_error": "This sort of defect wasn't checked systematically, but donors' levels deeper than 0.1 eV were 0.4 eV from measured ones on average, and anion vacancies' 0.6 eV; formation energies were 0.5 eV off for Schottky and Frenkel pairs, nearly all in halides, and a like calculation of neutral oxygen vacancies was 0.8 eV off."}, "notes": ["Charges from +2 to 0 were calculated, in a supercell of 54 atoms whose images lie 11.6 Å apart. There, at one mean-value k-point, away from Γ, VASP relaxed four defect structures with PBEsol, and then, with r²SCAN, the best at each charge that the defect held. A relaxation stops, often at its first step in the second functional, once it is predicted to gain under 4 meV more in the first or 8 meV in the second, and that gain is counted. One that runs out of steps may have up to 50 meV left. The size correction (after Kumagai and Oba) uses a static permittivity of 17.2.", "Aligned by the mean electrostatic potential, HSE06's valence-band top lies 0.32 eV below r²SCAN's, and its conduction-band bottom 0.11 eV below r²SCAN's, whose gap is 2.44 eV with the supercell's settings. Unless it is said below, a deep level stays put while those edges move, so its depth changes by that edge's shift.", "The remaining notes are on the crystal's structure and ground state.", "A real form can lie above another if it is made at high pressure or temperature. DFT can also misrank two forms, as r²SCAN puts rutile above anatase, and hcp Co above bcc.", "The gap in r²SCAN is typically 20 to 30% too narrow, by our tests."], "caution": "Some of these results are doubtful; see the notes after them.", "structure": {"cell": {"a": 5.473}, "sites": [["Mg", "4a", 0, 0, 0], ["Se", "4b", 0.5, 0.5, 0.5]], "relaxed_in": "r²SCAN", "starting_structure": "a measured one from the Crystallography Open Database"}, "values": {"host_band_gap_eV": 2.66, "stable_charges": [2, 1, 0], "further_charges_may_be_stable": true, "transition_levels": [{"charges": "+2/+1", "above_valence_band_eV": 2.6, "below_conduction_band_eV": 0.06, "kind": "shallow donor"}, {"charges": "+1/0", "above_valence_band_eV": 2.64, "below_conduction_band_eV": 0.01, "kind": "shallow donor"}], "formation_energy_with_fermi_level_at_valence_band_top_eV": {"+2": -1.43, "+1": 1.17, "0": 3.81}, "formation_energy_with_fermi_level_in_mid_gap_eV": 1.22, "growth_for_these_energies": {"favours_the_defect": "most", "chemical_potentials_from_elements_at_0_K_eV": {"Mg": 0.0}, "in_equilibrium_with": ["elemental Mg"]}, "opposite_growth": {"chemical_potentials_from_elements_at_0_K_eV": {"Mg": -2.87}, "in_equilibrium_with": ["solid MgSe₂ from the Materials Project"], "adds_to_formation_energy_eV": 2.87}}, "ground_state": {"method": "r²SCAN", "program": "our DFT code", "energy_above_hull_meV_per_atom": 11, "magnetic_order": "none"}, "notes_on_the_results": {"notes": ["The level (+2/+1) is shallow: no deeper state of its electron was found by a search that began in PBEsol, and a hydrogen-like model with a calculated band mass of 0.3 free-electron masses binds it by roughly 0.056 eV. The level (+1/0) is shallow: no deeper state of its electron was found by a search that began in PBEsol, and a hydrogen-like model with a calculated band mass of 0.3 free-electron masses binds it by roughly 0.014 eV.", "At a charge of +2, it has 4 Se at 2.42 Å and 4 Mg at 2.84 Å.", "No run was made at a negative charge, since the search stops where PBEsol shows no level of the defect's own for more electrons, so such a state isn't ruled out.", "With the Fermi level less than 0.72 eV above the valence-band top its energy is below zero, so it would form until it had pushed the Fermi level back.", "Only the nearest neighbours are listed, so longer bonds may be left out. HSE06 often makes so wide a gap too narrow, by a few tenths of an eV or, in the widest, by over 2 eV, so levels may lie further from one edge or both than is given, and one just inside the true gap may be missed. The edges' error also passes into the formation energies of charged states, and of those with a shallow or localised carrier.", "The remaining notes are on the crystal's structure and ground state.", "The crystal lies 11 meV per atom above another structure of this formula, one from the Materials Project in space group P6_3mc."]}, "run_times": {"this_property": ["Our DFT code, r²SCAN single point (2 atoms, 6×6×6 k-mesh): 4 s on 4 vCPUs (AMD EPYC).", "Our DFT code, HSE06 single point with band energies (2 atoms, 6×6×6 k-mesh, bands at 1 k-point): 6 s on 16 vCPUs (AMD EPYC).", "Our DFT code, r²SCAN single point with band energies (2 atoms, 432 k-points, bands at 4 k-points): 6 s on 4 vCPUs (AMD EPYC).", "Our DFT code, r²SCAN DFPT Γ-point phonons, permittivity and Born charges with their ground state (2 atoms, 6×6×6 k-mesh, further k-points of its own for the field's response): 9 s on 4 vCPUs (Intel Xeon).", "pydefect, finite-size charge corrections, 5 runs: 2 to 4 s each on 4 vCPUs (AMD EPYC), summing to 15 s.", "Its runs, timed or not, include those on the perfect crystal, and any on an element, but not those behind its hull of competing phases."]}}